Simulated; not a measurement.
{"formula": "C10H4N2S4", "space_group": "P2_1/c", "property": "electric field gradients and quadrupole couplings", "method": {"name": "r²SCAN+rVV10", "program": "dft", "known_error": "In our tests on 74 crystals, 83 quadrupole couplings of various elements lay typically 10% from the measured ones, and within 25% four times in five, though small ones can be far off."}, "notes": ["The gradients are for atoms at rest. Vzz is the tensor's principal value of largest size. A coupling is the size of eQVzz/h, for the isotope's tabulated quadrupole moment Q (Stone, IAEA, INDC(NDS)-0833, 2021). A site's number counts its element's sites in the structure's order.", "Our tests had no ²H, and no ¹⁴N in a molecule. Where water or a CH₃, NH₃ or NH₄ group turns, a measured coupling is an average, and can be far smaller.", "The remaining notes are on the crystal's structure and ground state.", "In a crystal of molecules, the gap in r²SCAN+rVV10 was typically 35 to 45% narrower than by G₀W₀ in our tests."], "structure": {"cell": {"a": 3.842, "b": 16.675, "c": 9.162, "beta": 113.4}, "sites": [["C", "4e", 0.0949, 0.0255, 0.0674], ["C", "4e", 0.1562, 0.013, 0.2247], ["C", "4e", 0.3331, 0.0782, 0.3242], ["C", "4e", 0.3909, 0.2006, 0.7214], ["C", "4e", 0.4077, 0.1402, 0.2421], ["H", "4e", 0.066, 0.5408, 0.7663], ["H", "4e", 0.3992, 0.0809, 0.4504], ["N", "4e", 0.2157, 0.1463, 0.65], ["S", "4e", 0.2685, 0.1182, 0.0429], ["S", "4e", 0.3287, 0.7255, 0.1685]], "relaxed_in": "r²SCAN+rVV10", "starting_structure": "a measured one from the Crystallography Open Database"}, "values": {"sites": {"C1": {"Vzz_1e21_V_per_m2": -2.11, "asymmetry": 0.46}, "C2": {"Vzz_1e21_V_per_m2": 2.08, "asymmetry": 0.36}, "C3": {"Vzz_1e21_V_per_m2": 2.55, "asymmetry": 0.38}, "C4": {"Vzz_1e21_V_per_m2": -2.55, "asymmetry": 0.13}, "C5": {"Vzz_1e21_V_per_m2": 2.42, "asymmetry": 0.27}, "H1": {"Vzz_1e21_V_per_m2": 2.77, "asymmetry": 0.08, "isotope": "2H", "quadrupole_coupling_size_MHz": 0.191, "highest_NQR_line_MHz": 0.148}, "H2": {"Vzz_1e21_V_per_m2": 2.84, "asymmetry": 0.07, "isotope": "2H", "quadrupole_coupling_size_MHz": 0.197, "highest_NQR_line_MHz": 0.151}, "N": {"Vzz_1e21_V_per_m2": -7.38, "asymmetry": 0.6, "Vzz_axis": "towards a neighbouring C", "isotope": "14N", "quadrupole_coupling_size_MHz": 3.65, "highest_NQR_line_MHz": 3.28}, "S1": {"Vzz_1e21_V_per_m2": 17.5, "asymmetry": 0.67, "isotope": "33S", "quadrupole_coupling_size_MHz": 29.4, "highest_NQR_line_MHz": 15.8}, "S2": {"Vzz_1e21_V_per_m2": -25.9, "asymmetry": 0.78, "isotope": "33S", "quadrupole_coupling_size_MHz": 43.5, "highest_NQR_line_MHz": 23.9}}}, "ground_state": {"method": "r²SCAN+rVV10", "program": "dft", "energy_above_hull_meV_per_atom": 367, "magnetic_order": "none"}, "notes_on_the_results": {"notes": ["By Löwdin's projections, N's p orbital along the axis of Vzz holds 1.48 electrons, and the two across it 1.12 each on average. These counts move charge from anions to cations, so they compare only between sites with like neighbours, and to about 0.03 electron. In our tests such counts followed large changes of a gradient, but not always those of about 10%.", "The remaining notes are on the crystal's structure and ground state.", "Its volume ends 5% smaller than in the measured structure from which it began. The calculation leaves out thermal and zero-point expansion."]}, "run_times": {"this_property": ["r²SCAN+rVV10 single point with electric field gradients (40 atoms, 80 k-points): 15 s on 16 vCPUs (AMD EPYC).", "r²SCAN+rVV10 single point (40 atoms, 80 k-points): 22 s on 16 vCPUs (AMD EPYC).", "Together these used 9.9 vCPU-minutes."]}}